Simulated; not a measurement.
{"formula": "CsLiSO4", "space_group": "Pnma", "property": "elastic stiffness", "method": {"name": "r²SCAN, from the stresses under small strains with the atoms relaxed, at 0 K", "program": "dft", "known_error": "In our tests of r²SCAN on semiconductors and insulators without moments, the bulk modulus was typically 6% from the measured one (167 crystals), and the shear modulus 4%, mostly too high (57)."}, "notes": ["The remaining notes are on the crystal's structure and ground state.", "The gap in r²SCAN is typically 20 to 30% too narrow, by our tests."], "caution": "Some of these results are doubtful; see the notes after them.", "structure": {"cell": {"a": 8.659, "b": 5.456, "c": 9.567}, "sites": [["Cs", "4c", 0.0034, 0.25, 0.2184], ["Li", "4c", 0.3204, 0.25, 0.9171], ["S", "4c", 0.2091, 0.25, 0.5798], ["O", "4c", 0.0391, 0.25, 0.5783], ["O", "4c", 0.2653, 0.25, 0.7255], ["O", "8d", 0.2316, 0.5291, 0.0071]], "relaxed_in": "r²SCAN", "starting_structure": "a measured one from the Crystallography Open Database"}, "values": {"bulk_modulus_GPa": null, "shear_modulus_GPa": null, "young_modulus_GPa": null, "poisson_ratio": null, "elastically_stable": null, "elastic_constants_GPa": null, "density_g_per_cm3": 3.47}, "ground_state": {"method": "r²SCAN", "program": "dft", "energy_above_hull_meV_per_atom": 0, "magnetic_order": "none"}, "notes_on_the_results": {"notes": ["A strain of about 1% moves atoms by up to 0.28 Å, too far for the stresses to be taken as linear in it, so there are no reliable elastic constants. The crystal is very soft along that motion, or unstable. Atoms of the site O2, counting that element's sites in the structure's order, move furthest, one of them roughly along b, under the strain ε₁ = +1%, ε₄ = +1.5% (x along a and y in the plane of a and b).", "A linear fit to the stresses all the same gives, in GPa, C₁₁ = 30.1, C₁₂ = 16.8, C₁₃ = 22.4, C₂₂ = 69.0, C₂₃ = 30.6, C₃₃ = 72.6, C₄₄ = 12.1, C₅₅ = 16.3, C₆₆ = 11.6 (atoms relaxed under strains of about 1%, x along a and y in the plane of a and b). Hill's mean of those gives a bulk modulus of 30.9 GPa and a shear modulus of 14.1 GPa. These numbers may be far off, and don't count as results."]}, "run_times": {"this_property": ["r²SCAN relaxation in a fixed cell for the elastic constants, 6 runs (28 atoms, 54 k-points): from 21 s (5 steps) to 42 s (7 steps) on 16 vCPUs (AMD EPYC), summing to 3.3 min."]}}